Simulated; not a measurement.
{"material": "AlN with Sr on 12.5% of the cation sites and Ge on 12.5% of the cation sites, stress-free", "series": ["AlN with 6 X on cation sites and 6 Ge on cation sites, in a cell of 48 formula units, stress-free: the element X changes", "AlN with 6 Sr on cation sites and 6 X on cation sites, in a cell of 48 formula units, stress-free: the element X changes", "AlN with n Sr on cation sites and n Ge on cation sites, in a cell of 48 formula units, stress-free: the number n changes"], "method": "Plane-wave PAW DFT in our DFT code, with static nuclei, in a neutral periodic cell of 48 formula units, Al36Sr6Ge6N48. Structures were searched with the learned potential PET-MAD, which also proposed the steps, and relaxed on r²SCAN+rVV10's forces at the k-point (¼, ¼, ¼). Values in r²SCAN, PBEsol and LDA are each relaxed again in that functional, on its own lattice, and HSE06's are single points on the r²SCAN+rVV10 structures. Energies, gaps and charges are taken on four k-points that include Γ, after a search for lower electronic states, which also tries spin in the main method, and in the others if the gap is narrow. A gap is between the last filled and the first empty level there, a defect's included. The smooth cutoff is centred at 570 eV, or 510 eV in HSE06. The cell's size and c/a are free, and it keeps its hexagonal shape. The cations are in one fixed quasi-random arrangement. Coordinations are Hoppe's effective ones, with their weighted bond lengths. The dopants' and vacancies' sites aren't searched again in the reversed state, so it can differ in energy. Uniform reversal is a climbing elastic band on which the columns of atoms along c are held in step. The atoms are otherwise free. A barrier is its top over the starting state. That top wasn't tested for a second unstable direction, so a lower way may lie beside it. The polarisation is half the charge that a reversal moves along c, by Berry phases. Those phases, and the images' and the reversed state's energies, are at (¼, ¼, ¼). The steepest slope is the field along c at which the band's own path would run downhill throughout. Nothing is relaxed in a field, so it only estimates the intrinsic coercive field. Real films switch by nuclei and moving walls, at lower fields. The free path holds no atoms, and its barrier depends on the cell's size. It was searched with PET-MAD, on which its way between the saddles rests. The other methods have only the saddle that is highest in the main one.", "known_errors": ["The checks against measurements give mean differences, for r²SCAN+rVV10 unless another method is named. Our marks were set beforehand. A value's is in brackets, and changes between compositions or stresses have to be within 50% of their size, with 80% going the right way.", "The polarisation, against the remanent one of AlScN, AlBN, AlYN, AlGdN, GaScN and ZnMgO films: 7% off on 15 values (mark 10%); the changes are 37% off; 6 of 6 go the right way. This met our marks.", "The steepest slope of a uniform reversal's energy against its polarisation, in stress-free cells, against alloy films' coercive fields: 4.0 times as large on 9 values (mark 50%). This missed our marks. In clamped AlScN it's 6 times. Films switch by nuclei and moving walls.", "That slope's relative changes, against those of coercive fields: the changes are 39% off; 12 of 14 go the right way. This met our marks.", "Barriers have no measured values. Other dopants weren't checked, nor the effects of vacancies.", "VASP's r²SCAN+rVV10 differs by 1% on 6 barriers (of 228 meV per formula unit on average).", "In undoped crystals, on 24 barriers (of 409 meV per formula unit on average), the differences from the RPA are 3% for r²SCAN+rVV10, 4% for r²SCAN, 8% for PBEsol, 4% for LDA and 2% for HSE06.", "The free path is searched twice, the second time harder, and the lower sound one is kept. ", "Our DFT code warns that the Berry phases' mesh is coarse, but 2×2×4 k-points changed 7 polarisations by 0.2% at most.", "Another quasi-random arrangement of the dopants changed 12 uniform barriers by 4% on average, and 19 meV per formula unit at most."], "starting_state": {"r²SCAN+rVV10": {"a_A": 3.211, "c_A": 5.151, "c_over_a": 1.604, "mean_u": 0.3815, "least_and_most_buckling_of_a_column_A": [0.16, 0.79], "volume_per_cation_site_A3": 23.0, "by_element": {"Al": {"coordination": 3.8, "bond_A": 1.902, "bader_charge_e": 2.49}, "Ge": {"coordination": 3.9, "bond_A": 1.89, "bader_charge_e": 2.02}, "Sr": {"coordination": 4.2, "bond_A": 2.373, "bader_charge_e": 1.41}, "N": {"coordination": 3.5, "bond_A": 1.903, "bader_charge_e": -2.29}}}, "gap_eV": {"r²SCAN+rVV10": 1.72, "HSE06": 2.57}}, "uniform_reversal": {"by the layered hexagonal structure": {"motion": "Each buckled layer flattens, and buckles the other way.", "barrier_meV_per_formula_unit": {"r²SCAN+rVV10": 341.6, "r²SCAN": 351.4, "PBEsol": 291.5, "LDA": 293.1, "HSE06": 340.6}, "polarisation_uC_per_cm2": {"r²SCAN+rVV10": 127.1, "r²SCAN": 126.7, "PBEsol": 126.2, "LDA": 128.2}, "steepest_slope_as_a_field_there_and_back_MV_per_cm": {"r²SCAN+rVV10": [41.9, 39.1], "r²SCAN": [43.5, 39.8], "PBEsol": [36.1, 33.7], "LDA": [37.1, 34.9]}, "reversed_state's_energy_meV_per_formula_unit": {"r²SCAN+rVV10": -12.4, "r²SCAN": -11.7, "PBEsol": -11.0, "LDA": -12.0}, "r²SCAN+rVV10": {"anions'_mean_travel_against_the_cations_A": 1.219, "effective_charge_of_an_anion_over_that_travel_e": -2.99, "images": {"charge_switched_uC_per_cm2": [0.0, 4.1, 12.2, 25.5, 47.0, 79.3, 120.3, 167.2, 202.3, 225.4, 239.9, 249.0, 254.2], "energy_meV_per_formula_unit": [0.0, 14.5, 61.8, 139.3, 232.9, 312.1, 341.8, 308.0, 226.0, 131.9, 53.5, 3.9, -12.4], "largest_force_left_eV_per_A": 0.07}}, "top": {"r²SCAN+rVV10": {"a_A": 3.411, "c_A": 4.357, "c_over_a": 1.277, "mean_u": 0.4947, "least_and_most_buckling_of_a_column_A": [0.0, 0.04], "volume_per_cation_site_A3": 21.94, "by_element": {"Al": {"coordination": 4.1, "bond_A": 1.947, "bader_charge_e": 2.5}, "Ge": {"coordination": 4.3, "bond_A": 1.942, "bader_charge_e": 2.05}, "Sr": {"coordination": 4.8, "bond_A": 2.348, "bader_charge_e": 1.38}, "N": {"coordination": 3.8, "bond_A": 1.953, "bader_charge_e": -2.31}}}, "gap_eV": {"r²SCAN+rVV10": 1.79, "HSE06": 2.65}}}}, "lowest_free_path_found": {"search": "PET-MAD relaxed 10 paths, towards 1 reversed state. The one that was kept, by its r²SCAN+rVV10 top, began as the route by the layered hexagonal structure, taken by single columns. It has 21 high summits in PET-MAD, of which r²SCAN+rVV10 refined 1.", "barrier_meV_per_formula_unit": {"r²SCAN+rVV10": 65.9, "r²SCAN": 63.4, "PBEsol": 65.0, "LDA": 67.2, "HSE06": 64.3}, "r²SCAN+rVV10": {"barrier_eV_per_cell": 3.16, "barrier_over_the_lowest_uniform_one": 0.19, "columns_at_the_top": {"under a fifth of the way": 12, "on their way": 2, "over four fifths of the way": 10}}, "top": {"r²SCAN+rVV10": {"a_A": 3.214, "c_A": 5.21, "c_over_a": 1.621, "mean_u": 0.4913, "least_and_most_buckling_of_a_column_A": [-0.85, 0.78], "volume_per_cation_site_A3": 23.3, "by_element": {"Al": {"coordination": 3.8, "bond_A": 1.896, "bader_charge_e": 2.49}, "Ge": {"coordination": 3.7, "bond_A": 1.883, "bader_charge_e": 2.01}, "Sr": {"coordination": 4.3, "bond_A": 2.397, "bader_charge_e": 1.42}, "N": {"coordination": 3.5, "bond_A": 1.897, "bader_charge_e": -2.29}}}, "gap_eV": {"r²SCAN+rVV10": 1.63, "HSE06": 2.44}}}, "changes": {"from": "AlN, stress-free", "the barrier to uniform reversal by the layered hexagonal structure, in meV per formula unit": {"r²SCAN+rVV10": 115.4, "r²SCAN": 116.6, "PBEsol": 97.0, "LDA": 99.0, "HSE06": 117.0, "methods_agree_on_the_sign": "yes"}, "the barrier on the lowest free path found, in meV per formula unit": {"r²SCAN+rVV10": -29.1, "r²SCAN": -28.0, "PBEsol": -27.5, "LDA": -28.8, "HSE06": -27.7, "methods_agree_on_the_sign": "yes"}, "the polarisation that reverses by the layered hexagonal structure, in μC/cm²": {"r²SCAN+rVV10": -7.9, "r²SCAN": -8.0, "PBEsol": -7.6, "LDA": -7.8, "methods_agree_on_the_sign": "yes"}}, "r²SCAN+rVV10_structure_at_the_top_by_the_layered_hexagonal_structure": {"cell_A": [[10.232, 0.0, 0.0], [0.0, 11.814, 0.0], [0.0, 0.0, 8.713]], "fractional_positions": {"Al": "0.0013 0.9961 0.9778; 0.1495 0.2631 0.9818; 0.9941 0.1660 0.2195; 0.1542 0.4177 0.2174; 0.0009 0.0006 0.4643; 0.1513 0.2607 0.4619; 0.9891 0.1660 0.7229; 0.1420 0.4173 0.7265; 0.9948 0.5031 0.9695; 0.9944 0.6628 0.2273; 0.1687 0.9212 0.2308; 0.9941 0.5035 0.4744; 0.1504 0.7495 0.4673; 0.9870 0.6631 0.7159; 0.1577 0.9060 0.7131; 0.3259 0.1846 0.2259; 0.4977 0.4230 0.2238; 0.4967 0.2602 0.4614; 0.3177 0.4968 0.9663; 0.5144 0.7323 0.9894; 0.5118 0.9191 0.2199; 0.5214 0.7379 0.4564; 0.5207 0.8937 0.7251; 0.8315 0.2563 0.9658; 0.6683 0.1754 0.2424; 0.6796 0.9909 0.4659; 0.8356 0.2487 0.4759; 0.6688 0.1656 0.6968; 0.8415 0.4126 0.7187; 0.6797 0.4982 0.9677; 0.8394 0.7508 0.9726; 0.8401 0.9197 0.2241; 0.6783 0.5005 0.4784; 0.8380 0.7529 0.4691; 0.6925 0.6645 0.7219; 0.8454 0.9140 0.7153", "Ge": "0.1511 0.7494 0.9766; 0.4996 0.2684 0.9793; 0.3268 0.6531 0.2230; 0.3179 0.4977 0.4832; 0.8384 0.4120 0.2249; 0.6814 0.6555 0.2222", "Sr": "0.3434 0.0056 0.9626; 0.3551 0.0073 0.4818; 0.3115 0.1587 0.7218; 0.5021 0.4240 0.7204; 0.3333 0.6906 0.7226; 0.6770 0.0136 0.9701", "N": "0.0006 0.0040 0.2199; 0.1444 0.2580 0.2138; 0.9956 0.1660 0.4640; 0.1531 0.4241 0.4590; 0.0065 0.0052 0.7164; 0.1240 0.2664 0.7234; 0.9891 0.1639 0.9734; 0.1524 0.4252 0.9783; 0.9898 0.4999 0.2213; 0.1622 0.7405 0.2165; 0.9939 0.6626 0.4599; 0.1459 0.9049 0.4560; 0.9912 0.5043 0.7173; 0.1233 0.7560 0.7209; 0.9952 0.6616 0.9792; 0.1481 0.9026 0.9833; 0.3332 0.0059 0.2218; 0.5084 0.2598 0.2293; 0.3223 0.2120 0.4435; 0.5002 0.4340 0.4471; 0.3407 0.9194 0.7185; 0.5133 0.2340 0.7089; 0.3295 0.2154 0.0004; 0.4991 0.4341 0.9966; 0.3198 0.4924 0.2236; 0.5060 0.7078 0.2250; 0.3238 0.6622 0.4465; 0.5391 0.8895 0.4330; 0.2935 0.4921 0.7171; 0.5469 0.7431 0.7157; 0.3252 0.6610 0.9954; 0.5163 0.8816 0.0036; 0.6832 0.0122 0.2384; 0.8345 0.2554 0.2223; 0.6689 0.1742 0.4642; 0.8374 0.4133 0.4676; 0.6736 0.9968 0.6883; 0.8301 0.2496 0.7145; 0.6615 0.2086 0.9708; 0.8406 0.4165 0.9708; 0.6814 0.4929 0.2192; 0.8342 0.7503 0.2217; 0.6851 0.6580 0.4543; 0.8452 0.9128 0.4675; 0.7037 0.5111 0.7191; 0.8388 0.7514 0.7149; 0.6835 0.6575 0.9849; 0.8598 0.9023 0.9664"}}, "run_times": ["one route's r²SCAN+rVV10 relaxations and elastic bands in our DFT code, with starts and steps from PET-MAD (96 atoms): 914 s on 4 vCPUs (AMD EPYC).", "a search for paths with PET-MAD, and its r²SCAN+rVV10 saddles in our DFT code (96 atoms): 3,393 s on 8 vCPUs (AMD EPYC).", "a search for paths with PET-MAD, and its r²SCAN+rVV10 saddles in our DFT code (96 atoms): 8,693 s on 16 vCPUs (AMD EPYC 9755).", "r²SCAN+rVV10 single points in our DFT code, with a search for lower electronic states and Bader charges (96 atoms): 530 s on 8 vCPUs (AMD EPYC 9755).", "the phases, bands and saddle relaxed again in r²SCAN, in our DFT code, with steps from PET-MAD (96 atoms): 543 s on 8 vCPUs (AMD EPYC 9755).", "r²SCAN single points in our DFT code, with a search for lower electronic states (96 atoms): 94 s on 8 vCPUs (AMD EPYC 9755).", "the phases, bands and saddle relaxed again in PBEsol, in our DFT code, with steps from PET-MAD (96 atoms): 442 s on 8 vCPUs (AMD EPYC 9755).", "PBEsol single points in our DFT code, with a search for lower electronic states (96 atoms): 82 s on 8 vCPUs (AMD EPYC 9755).", "the phases, bands and saddle relaxed again in LDA, in our DFT code, with steps from PET-MAD (96 atoms): 655 s on 8 vCPUs (AMD EPYC 9755).", "LDA single points in our DFT code, with a search for lower electronic states (96 atoms): 82 s on 8 vCPUs (AMD EPYC 9755).", "HSE06 single points in our DFT code, with a search for lower electronic states (96 atoms): 31 s on one H100.", "r²SCAN+rVV10 single points in our DFT code, with a search for lower electronic states and Berry phases (96 atoms): 115 s on 8 vCPUs (AMD EPYC).", "r²SCAN single points in our DFT code, with a search for lower electronic states and Berry phases (96 atoms): 183 s on 8 vCPUs (AMD EPYC 9755).", "PBEsol single points in our DFT code, with a search for lower electronic states and Berry phases (96 atoms): 150 s on 8 vCPUs (AMD EPYC 9755).", "LDA single points in our DFT code, with a search for lower electronic states and Berry phases (96 atoms): 105 s on 8 vCPUs (AMD EPYC 9755)."]}